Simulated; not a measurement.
{"formula": "La2ZnSe", "space_group": "Cmcm", "property": "plasma frequency and Fermi velocity", "method": {"name": "r²SCAN+rVV10", "program": "The DFT code and BoltzTraP2 26.3.1", "known_error": "In our tests on 28 metals, its plasma frequencies missed the measured ones by 13% in the median and were mostly too high, most of all in the magnets Fe and FeSn, at 1.7 and 2.6 times the measured."}, "notes": ["BoltzTraP2 interpolated the bands from 4136 irreducible k-points. The sums over the Fermi surface are at 300 K, without spin–orbit coupling. The plasma frequency is Drude's, unscreened. All electrons are taken to have one mean free path λ, which isn't calculated. Correlations that make electrons heavier are left out.", "These are the figures of the magnetic order that is given, and can change much with that order.", "The remaining notes are on the crystal's structure and ground state.", "r²SCAN+rVV10 can give a metal moments that are too large, or that the real one lacks, and can choose the wrong order."], "structure": {"cell": {"a": 4.184, "b": 24.428, "c": 4.422}, "sites": [["La", "4c", 0, 0.0682, 0.25], ["La", "4c", 0, 0.3159, 0.25], ["Zn", "4c", 0, 0.4651, 0.25], ["Se", "4c", 0, 0.1923, 0.25]], "relaxed_in": "r²SCAN+rVV10", "starting_structure": "a calculated one from the Alexandria database"}, "values": {"plasma_frequency_eV": 2.52, "rms_fermi_velocity_1e5_m_per_s": 3.47, "resistivity_times_mean_free_path_1e-16_ohm_m2": 28.8, "lowest_plasma_frequency_eV": 0.65, "highest_plasma_frequency_eV": 3.15, "resistivity_times_mean_free_path_along_best_axis_1e-16_ohm_m2": 19.3, "resistivity_times_mean_free_path_along_worst_axis_1e-16_ohm_m2": 355}, "ground_state": {"method": "r²SCAN+rVV10", "program": "dft", "energy_above_hull_meV_per_atom": 47, "magnetic_order": "antiferromagnetic"}, "notes_on_the_results": {"notes": ["The plasma frequency is 3.15 eV along c, 2.96 along a and 0.65 along b, with a root mean square of 2.52. On their own k-mesh, these sums have 0.57 states per eV and atom at the Fermi level.", "The resistivity times λ is 19.3 × 10⁻¹⁶ Ω m² along c, 20.2 along a and 355 along b, with a harmonic mean of 28.8."]}, "run_times": {"this_property": ["r²SCAN+rVV10 single point with band energies, 19 runs (16 atoms, 240 k-points, spin-polarised): from 55 s (bands at 55 k-points) to 3.6 min (bands at 320 k-points) on 16 vCPUs (AMD EPYC), summing to 52 min.", "BoltzTraP2, band interpolation and Boltzmann transport, 5 runs (16 atoms, 24 bands): from 5 s (55 irreducible k-points) to 25 s (1,536 irreducible k-points) on 4 vCPUs (AMD EPYC), summing to 51 s.", "BoltzTraP2, band interpolation and Boltzmann transport (16 atoms, 24 bands, 4,136 irreducible k-points): 1.8 min on 32 vCPUs (AMD EPYC).", "Together these used 15 vCPU-hours."]}}